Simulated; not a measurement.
{"formula": "CaMgSi", "space_group": "Pnma", "property": "sound speeds, the Debye temperature, and rough estimates of the thermal conductivity", "method": {"name": "Christoffel's equation for sound, starting from the crystal as relaxed in LDA", "program": "dft", "run_in": "LDA", "by_quantity": ["Debye temperature, longitudinal speed of sound, transverse speed of sound: LDA, from the elastic constants"], "in_general": "The elastic constants, from strained cells in the ground state's own method, give the speeds and the Debye temperature. Cahill's model gives the conductivity of a glass, and Slack's formula a rough one for the crystal, with no scattering calculated and the anharmonicity guessed from Poisson's ratio. In our test on 51 measured crystals, with r²SCAN's elastic constants, Slack's was typically off by a factor of 2.6, either way. The ground state's own program gives the stresses. Our own scripts fit the elastic constants to them, and apply the published formulas."}, "structure": {"cell": {"a": 7.301, "b": 4.345, "c": 8.132}, "sites": [["Ca", "4c", 0.0186, 0.25, 0.1814], ["Mg", "4c", 0.1452, 0.25, 0.5638], ["Si", "4c", 0.2691, 0.25, 0.8846]], "relaxed_in": "LDA", "starting_structure": "a measured one from the Crystallography Open Database"}, "values": {"longitudinal_sound_speed_of_a_polycrystal_in_km/s": 6.97, "shear_sound_speed_of_a_polycrystal_in_km/s": 4.3, "Debye_mean_of_the_sound_speeds_in_km/s": 4.73, "highest_sound_speed_in_any_direction_in_km/s": 7.4, "lowest_sound_speed_in_any_direction_in_km/s": 3.74, "acoustic_impedance_of_a_polycrystal_in_MRayl": 16.6, "Debye_temperature_from_the_elastic_constants_in_K": 507, "least_lattice_thermal_conductivity_at_300_K_by_Cahill's_model_in_W/(m_K)": 0.96, "lattice_thermal_conductivity_at_300_K_by_Slack's_formula_in_W/(m_K)": null}, "notes_on_the_results": {"notes": ["Sound, from the elastic constants by the DFT code's LDA: in a polycrystal 6.97 km/s lengthwise and 4.30 in shear, from a bulk modulus of 57.0 GPa, a shear modulus of 44.0 GPa and a density of 2.38 g/cm³. Its acoustic impedance is 16.6 MRayl.", "The three waves' speeds in km/s are 6.87, 4.49 and 4.22 along a; 7.11, 4.73 and 4.49 along b; 6.41, 4.73 and 4.22 along c. Over all directions they range from 3.74 to 7.40.", "Debye temperature: 507 K, from a mean speed of 4.73 km/s, which is over the single crystal's directions and weights the slowest waves most.", "Cahill's model gives 0.96 W/(m K) at 300 K for the conductivity that its lattice would have as a glass, which is roughly the least that it could have.", "In LDA it is a metal, whose electrons carry and scatter heat, so Slack's estimate is left out."]}, "run_times": {"this_calculation": ["LDA relaxation in a fixed cell for the elastic constants, 6 runs (12 atoms, 1,440 k-points, 4 steps): 37 to 60 s each on 16 vCPUs (AMD EPYC), summing to 4.6 min."]}}